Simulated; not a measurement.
{"formula": "Ag3Ru(NH3)6(CN)6·2H2O", "space_group": "P-1", "property": "electric field gradients and quadrupole couplings", "method": {"name": "r²SCAN+rVV10", "program": "dft", "known_error": "In our tests on 74 crystals, none a known magnet or with a U, 83 quadrupole couplings lay typically 10% from the measured ones, but small ones can be far off, and in four salts with nearly degenerate d orbitals Fe's Mössbauer splittings were mostly 1.6 to 3 times too large."}, "notes": ["The gradients are for atoms at rest. Vzz is the tensor's principal value of largest size. A coupling is the size of eQVzz/h, for the isotope's tabulated quadrupole moment Q (Stone, IAEA, INDC(NDS)-0833, 2021). A site's number counts its element's sites in the structure's order.", "The gradients are those of the magnetic state, whose order, uneven filling of the orbitals or slight distortion can give a site a gradient or an asymmetry that the structure's symmetry forbids. Where it makes a site's atoms differ, the largest is given. An NQR line leaves out the hyperfine field of that order, which would split it.", "Our tests had no ²H, and no ¹⁴N in a molecule. Where water or a CH₃, NH₃ or NH₄ group turns, a measured coupling is an average, and can be far smaller.", "The remaining notes are on the crystal's structure and ground state.", "Without a U, the gap in r²SCAN+rVV10 of a compound with moments on an open d shell can be several times too narrow.", "r²SCAN+rVV10 can choose the wrong magnetic order, or give one to a crystal that really has none."], "caution": "Some of these results are doubtful; see the notes after them.", "structure": {"cell": {"a": 6.967, "b": 7.892, "c": 8.874, "alpha": 88.73, "beta": 89.77, "gamma": 74.03}, "sites": [["Ag", "1a", 0, 0, 0], ["Ag", "2i", 0.439, 0.7999, 0.9683], ["Ru", "1g", 0, 0.5, 0.5], ["C", "2i", 0.0908, 0.2119, 0.0647], ["C", "2i", 0.3829, 0.9396, 0.7681], ["C", "2i", 0.4678, 0.6614, 0.1688], ["O", "2i", 0.1781, 0.9691, 0.3755], ["N", "2i", 0.0226, 0.3595, 0.7081], ["N", "2i", 0.1526, 0.3258, 0.1057], ["N", "2i", 0.1397, 0.6798, 0.5917], ["N", "2i", 0.2819, 0.3427, 0.4354], ["N", "2i", 0.3501, 0.0155, 0.653], ["N", "2i", 0.4883, 0.5852, 0.284], ["H", "2i", 0.051, 0.5588, 0.2091], ["H", "2i", 0.0463, 0.7719, 0.6572], ["H", "2i", 0.0357, 0.7455, 0.2957], ["H", "2i", 0.1665, 0.3107, 0.7438], ["H", "2i", 0.1866, 0.7513, 0.509], ["H", "2i", 0.2688, 0.2884, 0.3336], ["H", "2i", 0.237, 0.995, 0.4695], ["H", "2i", 0.2611, 0.616, 0.6554], ["H", "2i", 0.2906, 0.9367, 0.3077], ["H", "2i", 0.3431, 0.2418, 0.5095], ["H", "2i", 0.3801, 0.416, 0.4167]], "relaxed_in": "r²SCAN+rVV10", "starting_structure": "a calculated one from the Materials Cloud three-dimensional crystals database, as copied in the data set Massive Atomic Diversity"}, "values": {"sites": {"Ag1": {"Vzz_1e21_V_per_m2": -33.5, "asymmetry": 0.22}, "Ag2": {"Vzz_1e21_V_per_m2": -32.0, "asymmetry": 0.23}, "Ru": {"Vzz_1e21_V_per_m2": 20.3, "asymmetry": 0.86, "isotope": "101Ru", "quadrupole_coupling_size_MHz": 226, "highest_NQR_line_MHz": 61.1}, "C1": {"Vzz_1e21_V_per_m2": -6.18, "asymmetry": 0.02}, "C2": {"Vzz_1e21_V_per_m2": -6.36, "asymmetry": 0.03}, "C3": {"Vzz_1e21_V_per_m2": -6.34, "asymmetry": 0.03}, "O": {"Vzz_1e21_V_per_m2": -14.0, "asymmetry": 0.84, "isotope": "17O", "quadrupole_coupling_size_MHz": 8.65, "highest_NQR_line_MHz": 2.35}, "N1": {"Vzz_1e21_V_per_m2": -3.67, "asymmetry": 0.27, "Vzz_axis": "at 70° to the line to its nearest atom, an H", "isotope": "14N", "quadrupole_coupling_size_MHz": 1.81, "highest_NQR_line_MHz": 1.48}, "N2": {"Vzz_1e21_V_per_m2": -8.52, "asymmetry": 0.03, "Vzz_axis": "towards a neighbouring C", "isotope": "14N", "quadrupole_coupling_size_MHz": 4.21, "highest_NQR_line_MHz": 3.19}, "N3": {"Vzz_1e21_V_per_m2": -3.5, "asymmetry": 0.08, "Vzz_axis": "at 67° to the line to its nearest atom, an H", "isotope": "14N", "quadrupole_coupling_size_MHz": 1.73, "highest_NQR_line_MHz": 1.33}, "N4": {"Vzz_1e21_V_per_m2": -3.48, "asymmetry": 0.16, "Vzz_axis": "at 67° to the line to its nearest atom, an H", "isotope": "14N", "quadrupole_coupling_size_MHz": 1.72, "highest_NQR_line_MHz": 1.36}, "N5": {"Vzz_1e21_V_per_m2": -7.9, "asymmetry": 0.02, "Vzz_axis": "towards a neighbouring C", "isotope": "14N", "quadrupole_coupling_size_MHz": 3.9, "highest_NQR_line_MHz": 2.95}, "N6": {"Vzz_1e21_V_per_m2": -8.23, "asymmetry": 0.02, "Vzz_axis": "towards a neighbouring C", "isotope": "14N", "quadrupole_coupling_size_MHz": 4.07, "highest_NQR_line_MHz": 3.07}, "H1": {"Vzz_1e21_V_per_m2": 3.04, "asymmetry": 0.06, "isotope": "2H", "quadrupole_coupling_size_MHz": 0.21, "highest_NQR_line_MHz": 0.161}, "H2": {"Vzz_1e21_V_per_m2": 3.29, "asymmetry": 0.03, "isotope": "2H", "quadrupole_coupling_size_MHz": 0.227, "highest_NQR_line_MHz": 0.172}, "H3": {"Vzz_1e21_V_per_m2": 3.38, "asymmetry": 0.04, "isotope": "2H", "quadrupole_coupling_size_MHz": 0.234, "highest_NQR_line_MHz": 0.178}, "H4": {"Vzz_1e21_V_per_m2": 3.45, "asymmetry": 0.05, "isotope": "2H", "quadrupole_coupling_size_MHz": 0.238, "highest_NQR_line_MHz": 0.181}, "H5": {"Vzz_1e21_V_per_m2": 3.2, "asymmetry": 0.04, "isotope": "2H", "quadrupole_coupling_size_MHz": 0.221, "highest_NQR_line_MHz": 0.168}, "H6": {"Vzz_1e21_V_per_m2": 3.27, "asymmetry": 0.05, "isotope": "2H", "quadrupole_coupling_size_MHz": 0.226, "highest_NQR_line_MHz": 0.172}, "H7": {"Vzz_1e21_V_per_m2": 3.43, "asymmetry": 0.1, "isotope": "2H", "quadrupole_coupling_size_MHz": 0.237, "highest_NQR_line_MHz": 0.184}, "H8": {"Vzz_1e21_V_per_m2": 3.22, "asymmetry": 0.06, "isotope": "2H", "quadrupole_coupling_size_MHz": 0.223, "highest_NQR_line_MHz": 0.17}, "H9": {"Vzz_1e21_V_per_m2": 4.24, "asymmetry": 0.1, "isotope": "2H", "quadrupole_coupling_size_MHz": 0.293, "highest_NQR_line_MHz": 0.227}, "H10": {"Vzz_1e21_V_per_m2": 3.28, "asymmetry": 0.05, "isotope": "2H", "quadrupole_coupling_size_MHz": 0.227, "highest_NQR_line_MHz": 0.173}, "H11": {"Vzz_1e21_V_per_m2": 3.21, "asymmetry": 0.04, "isotope": "2H", "quadrupole_coupling_size_MHz": 0.222, "highest_NQR_line_MHz": 0.168}}}, "ground_state": {"method": "r²SCAN+rVV10", "program": "dft", "energy_above_hull_meV_per_atom": 163, "magnetic_order": "ferromagnetic", "kind_of_order_is_decided_in_this_method": false}, "notes_on_the_results": {"notes": ["By Löwdin's projections, N2's p orbital along the axis of Vzz holds 1.49 electrons, and the two across it 1.17 each on average; N5's p orbital along the axis of Vzz holds 1.48 electrons, and the two across it 1.18 each on average; N6's p orbital along the axis of Vzz holds 1.49 electrons, and the two across it 1.18 each on average. These counts move charge from anions to cations, so they compare only between sites with like neighbours, and to about 0.03 electron. In our tests such counts followed large changes of a gradient, but not always those of about 10%.", "Where the asymmetry is near 1, Vzz's sign and axis say little.", "The remaining notes are on the crystal's structure and ground state.", "The crystal's relaxation moved far from the starting structure.", "The magnetic order is undecided, since the lowest states are too close to rank with confidence.", "The ground state leaves out spin–orbit coupling, which is strong on Ru, and can change or remove the moments, and with them the order and any gap."]}, "run_times": {"this_property": ["r²SCAN+rVV10 single point with electric field gradients (46 atoms, 120 k-points, spin-polarised): 91 s on 16 vCPUs (Intel Xeon).", "r²SCAN+rVV10 single point (46 atoms, 120 k-points, spin-polarised): 3.5 min on 16 vCPUs (Intel Xeon).", "Together these used 81 vCPU-minutes."]}}